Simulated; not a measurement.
{"formula": "Cs2Na2ThSe4", "space_group": "C2/m", "property": "effective masses", "method": {"name": "r²SCAN+rVV10 without spin–orbit coupling or phonons, as the bare bands' conductivity masses, averaged over each edge's carriers at 300 K", "program": "The DFT code and BoltzTraP2 26.3.1", "known_error": "We have no test on the bands of thorium, whose masses depend strongly on the functional."}, "notes": ["A carrier's mass is the harmonic mean over directions.", "The distance to the next band is the least at one k-point, among the states within 0.1 eV of the edge.", "Values are capped at 50 mₑ. A heavier mass is only rough, and the interpolation's noise can make it far too light.", "In reality an actinide's 5f bands are much changed by spin–orbit coupling and by correlation, which are left out, so the figures for any edge that is made of them are only a rough guide.", "Coordinates of k are in the reciprocal axes of the conventional cell.", "The remaining notes are on the crystal's structure and ground state.", "The gap in r²SCAN+rVV10 is typically 20 to 30% too narrow, by our tests."], "caution": "Some of these results are doubtful; see the notes after them.", "values": {"electron_mass_mₑ": 0.87, "electron_masses_by_direction_mₑ": {"along b": 0.5, "along c": 0.69, "normal to the bc plane": "over 50"}, "electron_density_of_states_mass_mₑ": 1.9, "effective_density_of_conduction_states_at_300_K_per_cm3": 6.5e+19, "conduction_bottom_at": "Γ", "distance_to_the_next_conduction_band_eV": 0.75, "hole_mass_mₑ": 2.3, "hole_masses_by_direction_mₑ": {"along b": 1.3, "at 4° from a": 2.2, "at 4° from the normal to the ab plane": 10}, "hole_density_of_states_mass_mₑ": 3.6, "effective_density_of_valence_states_at_300_K_per_cm3": 1.7e+20, "valence_top_at": "zone-boundary point k = (1, 0, −0.5)", "distance_to_the_next_valence_band_eV": 0.01}, "structure": {"cell": {"a": 16.667, "b": 4.5, "c": 8.344, "beta": 110.14}, "sites": [["Cs", "4i", 0.137, 0, 0.5612], ["Na", "4i", 0.3193, 0, 0.0242], ["Th", "2a", 0, 0, 0], ["Se", "4i", 0.1854, 0, 0.171], ["Se", "4i", 0.4912, 0, 0.2279]], "relaxed_in": "r²SCAN+rVV10", "starting_structure": "a calculated one from the Alexandria database"}, "ground_state": {"method": "r²SCAN+rVV10", "program": "dft", "energy_above_hull_meV_per_atom": 27, "magnetic_order": "none"}, "notes_on_the_results": {"notes": ["Electrons, whose edge lies at Γ: 0.50 mₑ along b, 0.69 along c and 150 normal to the bc plane, with a harmonic mean of 0.87. Their density-of-states mass, with all bands and valleys, is 1.89 mₑ. At the edge's own wavevector, the next band lies 0.87 eV higher. Among the states within 0.1 eV of the edge, that vertical distance falls to about 0.75 eV.", "With spin–orbit coupling the valence top is at Γ, so the holes' masses may differ from these."]}, "run_times": {"this_property": ["r²SCAN+rVV10 single point with band energies, 5 runs (9 atoms, 36 k-points): from 11 s (bands at 58 k-points) to 39 s (bands at 320 k-points) on 16 vCPUs, summing to 2.2 min.", "BoltzTraP2, band interpolation and Boltzmann transport (9 atoms, 6 bands, 575 irreducible k-points): 7 s on 4 vCPUs (AMD EPYC).", "Together these used 36 vCPU-minutes."]}}